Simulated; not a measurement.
{"formula": "La15Mg4In", "space_group": "P4/mmm", "property": "plasma frequency and Fermi velocity", "method": {"name": "r²SCAN", "program": "The DFT code and BoltzTraP2 26.3.1", "known_error": "In our tests on 28 metals, its plasma frequencies missed the measured ones by 13% in the median and were mostly too high, most of all in the magnets Fe and FeSn, at 1.7 and 2.6 times the measured."}, "notes": ["BoltzTraP2 interpolated the bands from 3861 irreducible k-points. The sums over the Fermi surface are at 300 K, without spin–orbit coupling. The plasma frequency is Drude's, unscreened. All electrons are taken to have one mean free path λ, which isn't calculated. Correlations that make electrons heavier are left out."], "structure": {"cell": {"a": 5.12, "c": 25.609}, "sites": [["La", "1a", 0, 0, 0], ["La", "2e", 0, 0.5, 0.5], ["La", "2g", 0, 0, 0.2002], ["La", "2g", 0, 0, 0.3996], ["La", "4i", 0, 0.5, 0.0979], ["La", "4i", 0, 0.5, 0.2993], ["Mg", "2h", 0.5, 0.5, 0.1994], ["Mg", "2h", 0.5, 0.5, 0.3997], ["In", "1c", 0.5, 0.5, 0]], "relaxed_in": "r²SCAN", "starting_structure": "a calculated one from the Alexandria database"}, "values": {"plasma_frequency_eV": 3.54, "rms_fermi_velocity_1e5_m_per_s": 3.66, "resistivity_times_mean_free_path_1e-16_ohm_m2": 15.3, "lowest_plasma_frequency_eV": 3.32, "highest_plasma_frequency_eV": 3.65, "resistivity_times_mean_free_path_along_best_axis_1e-16_ohm_m2": 14.3, "resistivity_times_mean_free_path_along_worst_axis_1e-16_ohm_m2": 17.8}, "ground_state": {"method": "r²SCAN", "program": "dft", "energy_above_hull_meV_per_atom": 34, "magnetic_order": "none"}, "notes_on_the_results": {"notes": ["The plasma frequency is 3.65 eV in the ab plane and 3.32 along c, with a root mean square of 3.54. On their own k-mesh, these sums have 1.20 states per eV and atom at the Fermi level.", "The resistivity times λ is 14.3 × 10⁻¹⁶ Ω m² in the ab plane and 17.8 along c, with a harmonic mean of 15.3."]}, "run_times": {"this_property": ["r²SCAN single point with band energies, 17 runs (20 atoms, 64 k-points): from 39 s (bands at 45 k-points) to 4.2 min (bands at 722 k-points) on 16 vCPUs, summing to 34 min.", "BoltzTraP2, band interpolation and Boltzmann transport, 6 runs (20 atoms, 19 bands): from 3 s (25 irreducible k-points) to 21 s (1,444 irreducible k-points) on 4 vCPUs (Intel Xeon), summing to 41 s.", "BoltzTraP2, band interpolation and Boltzmann transport (20 atoms, 19 bands, 3,861 irreducible k-points): 77 s on 32 vCPUs (AMD EPYC).", "Together these used 9.7 vCPU-hours."]}}